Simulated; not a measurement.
{"formula": "Ca4Sb2O", "space_group": "I4/mmm", "property": "point defect", "of": {"defect": "interstitial O"}, "method": {"name": "DD-RSH-CAM supercell at one k-point, with the atoms held where r²SCAN+rVV10 left them after a search in PBEsol, and corrected for its size", "program": "Our DFT code for the hybrid's energies, with VASP 6.6.1 for the search and the defect's orbitals, our DFT code for the band gap and the permittivities, and pydefect 0.10.1 for the correction", "known_error": "This sort of defect wasn't checked systematically, but donors' levels deeper than 0.1 eV were 0.4 eV from measured ones on average, and anion vacancies' 0.2 eV. Those checks against measurement, and any on this hybrid's levels in the notes, took its energies from VASP, and weren't repeated with our DFT code's, which are used here."}, "notes": ["Charges from 0 to −2 were calculated, in a supercell of 49 atoms whose images lie 10.4 Å apart. There, at one mean-value k-point, away from Γ, VASP relaxed nine defect structures with PBEsol, and then, with r²SCAN+rVV10, the best at each charge that the defect held. A relaxation stops, often at its first step in the second functional, once it is predicted to gain under 4 meV more in the first or 8 meV in the second, and that gain is counted. One that runs out of steps may have up to 50 meV left. The size correction (after Kumagai and Oba) uses a static permittivity of 17 to 33 by axis.", "Only its likeliest places were calculated, so a lower one may have been missed. Only the nearest neighbours are listed, so longer bonds may be left out.", "In our tests on nine oxides of Zn, Cd or main-group metals, DD-RSH-CAM's gap was always wider than the measured one, by 0.7 eV on average. So this gap may be too wide, and levels may lie nearer one edge or both than is given.", "The remaining notes are on the crystal's structure and ground state.", "The gap in r²SCAN+rVV10 is typically 20 to 30% too narrow, by our tests.", "With spin–orbit coupling a gap in r²SCAN+rVV10 is usually too narrow, so it needn't be nearer the real one than the gap without."], "values": {"host_band_gap_eV": 1.73, "stable_charges": [0, -2], "further_charges_may_be_stable": true, "transition_levels": [{"charges": "0/-2", "above_valence_band_eV": 0.99, "below_conduction_band_eV": 0.74}]}, "structure": {"cell": {"a": 4.668, "c": 16.212}, "sites": [["Ca", "4c", 0, 0.5, 0], ["Ca", "4e", 0, 0, 0.1651], ["Sb", "4e", 0, 0, 0.3607], ["O", "2a", 0, 0, 0]], "relaxed_in": "r²SCAN+rVV10", "starting_structure": "a measured one from the Crystallography Open Database"}, "ground_state": {"method": "r²SCAN+rVV10", "program": "our DFT code", "energy_above_hull_meV_per_atom": 0, "magnetic_order": "none"}, "notes_on_the_results": {"notes": ["VASP then ran DD-RSH-CAM on four of the defect's structures and on the perfect cell, with the atoms held. Those are the states that were stable in r²SCAN or might become so, and the hybrid hasn't tested any other charge. The valence-band top is the perfect cell's highest level, moved by r²SCAN's step from its k-point to the true top, and the gap of 1.7 eV is DD-RSH-CAM's by our DFT code. These values leave out spin–orbit coupling, which narrows the ground state's gap by 0.18 eV. DD-RSH-CAM's share of exact exchange falls from 100% at short range to 13% at long range, which is the inverse of the crystal's electronic permittivity, and is half way between at 0.4 Å. Our DFT code then ran each of VASP's DD-RSH-CAM supercells again, with its own PAW files, starting from VASP's spins, and sought no other spin. The hybrid's energies and forces, the potentials for its size corrections and the perfect cell's levels are all our DFT code's. VASP's runs give only the shapes and heights of the defect's orbitals, which decide whether a state counts, and the atoms' shares of the spin.", "As the Fermi level rises through the gap, the defect's charge goes from 0 to −2. (0/−2) lies 0.99 eV above the valence-band top and 0.74 eV below the conduction-band bottom. It takes more than one electron at once (negative U), and there the charge −1 lies 0.59 eV higher. No positive state was found to be stable in the gap.", "Counting from the valence-band top, the study from r²SCAN+rVV10's energies, in HSE06's gap of 1.5 eV, has (0/−2) at 0.80 eV. That puts (0/−2) 0.74 eV below HSE06's conduction-band bottom.", "At a charge of −2, it has 4 Ca at 2.23 Å. At a charge of 0, it has 1 Sb at 2.10 Å and 3 Ca at 2.26 to 2.29 Å.", "No run was made at a positive charge, since the search stops where PBEsol shows no level of the defect's own for more holes, so such a state isn't ruled out."]}, "run_times": {"this_property": ["Our DFT code, r²SCAN DFPT permittivity and Born charges with their ground state (7 atoms, 100 k-points, 600-point k-mesh for the density and further k-points of its own for the field's response): 87 s on 4 vCPUs (Intel Xeon Platinum 8259CL).", "Our DFT code, RPA@r²SCAN dielectric matrix at one q-point with its ground state (7 atoms, 9 k-points, 737 empty bands, 150 eV screening cutoff): 12 s on 16 vCPUs (Intel Xeon).", "Our DFT code, DD-RSH-CAM single point (7 atoms, 147 k-points): 36 s on 16 vCPUs (AMD EPYC).", "Our DFT code, DD-RSH-CAM's screened stand-in single point with band energies (7 atoms, 147 k-points, bands at 2 k-points): 73 s on 16 vCPUs (Intel Xeon).", "Our DFT code, r²SCAN single point, 2 runs (7 atoms): 6 s (75 k-points) and 7 s (243 k-points) on 4 vCPUs (Intel Xeon Platinum 8488C).", "Our DFT code, r²SCAN single point with band energies, 5 runs (7 atoms, 75 k-points): from 4 s (bands at 5 k-points) to 8 s (bands at 55 k-points) on 4 vCPUs, summing to 29 s.", "Our DFT code, HSE06 single point with band energies (7 atoms, 147 k-points, bands at 2 k-points): 58 s on 16 vCPUs (AMD EPYC).", "Our DFT code, r²SCAN single point with band energies (7 atoms, 147 k-points, bands at 4 k-points): 7 s on 4 vCPUs (AMD EPYC).", "Our DFT code, r²SCAN DFPT Γ-point phonons, permittivity and Born charges with their ground state (7 atoms, 100 k-points, 600-point k-mesh for the density and further k-points of its own for the field's response): 37 s on 16 vCPUs (AMD EPYC).", "pydefect, finite-size charge corrections, 15 runs: 2 to 6 s each on 4 vCPUs, summing to 40 s.", "Our DFT code, DD-RSH-CAM single point of a supercell, 5 runs (1 k-point): from 3.9 min (50 atoms) to 9.2 min (50 atoms, spin-polarised) on 4 vCPUs (Intel Xeon), summing to 32 min.", "Its runs, timed or not, include those on the perfect crystal, and the semilocal search for the defect's structures."]}}